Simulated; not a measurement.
{"formula": "Ba2YPt4Sn3", "space_group": "P-4m2", "property": "relaxed structure and formation energy", "method": {"name": "r²SCAN", "program": "our DFT code", "known_error": "On alloys and other crystals with few anions or none in our tests, it missed measured formation enthalpies by 0.05 eV per atom and volumes by 1.5% on average. Its competing phases and elements may have used any of our builds. Put on one zero, their energies agreed within 0.13 meV per atom in nine of ten, but about one magnetic run in fifty ended in another state."}, "notes": ["A learned potential took the relaxation's first steps, and DFT finished it. No distortion of lower symmetry was looked for, except any that an order of spins or orbitals brings, so the crystal may be unstable against one.", "The values with spin–orbit coupling rest on a further run, with no atom moved. All the others leave it out. In our tests on six compounds, our DFT code and VASP differed by 0.01 eV per atom on average in the coupling's effect on the formation energy.", "The hull is built from a list of measured and predicted phases of these elements, in the same method. Most of those were relaxed by a learned potential and then loosely by DFT, which in a few left the potential's cell as it was.", "In our tests the cohesive energies of 22 transition metals missed by 0.4 eV per atom on average, and a compound carries its elements' errors in proportion.", "The states at the Fermi level are averaged over about 0.1 eV.", "A label such as Pt1 counts that element's sites, in the structure's order.", "Our list of phases has no other structure of this formula, so none was compared.", "r²SCAN puts grey tin, the reference for Sn, about 0.1 eV per atom too far below white tin, the metal (against the real difference in Mehl et al., arXiv:2010.07168). So a metal's formation energy can be about 0.1 eV too high for each Sn atom, as our fit to measured intermetallics also finds, with a wide scatter. That changes its energy above the hull only where elemental Sn is a competing phase."], "structure": {"cell": {"a": 4.741, "c": 11.102}, "sites": [["Ba", "2g", 0, 0.5, 0.2663], ["Y", "1a", 0, 0, 0], ["Pt", "1c", 0.5, 0.5, 0.5], ["Pt", "1d", 0, 0, 0.5], ["Pt", "2g", 0, 0.5, 0.8604], ["Sn", "1b", 0.5, 0.5, 0], ["Sn", "2g", 0, 0.5, 0.6168]], "relaxed_in": "r²SCAN", "before_relaxation": {"source": "a calculated one from the Alexandria database", "space_group": "P-4m2", "cell": {"a": 4.762, "c": 11.227}, "sites": [["Ba", "2g", 0, 0.5, 0.2658], ["Y", "1a", 0, 0, 0], ["Pt", "1c", 0.5, 0.5, 0.5], ["Pt", "1d", 0, 0, 0.5], ["Pt", "2g", 0, 0.5, 0.8606], ["Sn", "1b", 0.5, 0.5, 0], ["Sn", "2g", 0, 0.5, 0.6178]]}}, "values": {"formation_energy_eV_per_atom": -0.935, "energy_above_hull_meV_per_atom": 76, "cohesive_energy_eV_per_atom": 5.0, "band_gap_eV": 0.0, "states_at_fermi_level_per_eV_per_atom": 0.47, "unenhanced_sommerfeld_coefficient_mJ_per_K2_per_mol_of_atoms": 1.11, "density_g_per_cm3": 9.98, "volume_Å3_per_atom": 24.96, "magnetic_order": "none", "formation_energy_with_spin_orbit_eV_per_atom": -0.904, "band_gap_with_spin_orbit_eV": 0.0, "states_at_fermi_level_with_spin_orbit_per_eV_per_atom": 0.49, "dimensions_of_bonding": 3, "is_polar": false, "nearest_neighbours_Å": {"Pt–Sn": 2.7, "Y–Pt": 2.83, "Ba–Pt": 3.51}, "neighbours": {"Ba": "8 Pt (4 at 3.51 and 4 at 3.64 Å), 7 Sn (4 at 3.59, 2 at 3.79 and 1 at 3.89 Å) and 2 Y at 3.79 Å", "Y": "4 Pt at 2.83 Å, 4 Sn at 3.35 Å and 4 Ba at 3.79 Å [distorted cuboctahedron]", "Pt1 and Pt2": "4 Sn at 2.70 Å, 4 Pt at 3.35 Å and 4 Ba at 3.51 Å", "Pt3": "3 Sn (1 at 2.70 and 2 at 2.83 Å), 2 Y at 2.83 Å and 4 Ba at 3.64 Å", "Sn1": "4 Pt at 2.83 Å, 4 Y at 3.35 Å and 4 Ba at 3.79 Å [distorted cuboctahedron]", "Sn2": "5 Pt at 2.70 Å and 4 Ba at 3.59 Å [1 more Ba at 3.89 Å]"}, "lowest_mixture_of_other_formulas": [{"formula": "BaPtSn", "space_group": "P2_13", "share_of_atoms": 0.6, "formation_energy_eV_per_atom": -0.963, "structure_is_by_analogy": true}, {"formula": "YPt2Sn", "space_group": "P6_3/mmc", "share_of_atoms": 0.4, "formation_energy_eV_per_atom": -1.083, "structure_is_from": "the Materials Project"}], "energy_above_that_mixture_meV_per_atom": 76}, "notes_on_the_results": {"notes": ["The formation energy is relative to bcc Ba, hcp Y (ferromagnetic in r²SCAN, unlike the real metal; the moments lower that metal by about 40 meV per Y atom), fcc Pt and grey Sn.", "No lower state came from starting with parallel spins."]}, "run_times": {"relaxation_and_ground_state": ["The learned potential PET-MAD, first guess at the structure, which DFT may not use (10 atoms): 11 s on 4 vCPUs (Intel Xeon).", "Our DFT code, r²SCAN single point, 5 runs (10 atoms): from 9 s (128 k-points, light settings) to 27 s (128 k-points, spin-polarised, light settings) on 4 vCPUs, summing to 92 s.", "Our DFT code, r²SCAN relaxation (10 atoms, 144 k-points, 5 steps): 36 s on 4 vCPUs (Intel Xeon).", "Our DFT code, r²SCAN single point with band energies (10 atoms, 196 k-points, bands at 101 k-points): 18 s on 16 vCPUs (AMD EPYC).", "Our DFT code, r²SCAN single point with density of states (10 atoms, 72 k-points, 576-point k-mesh for the density of states): 32 s on 4 vCPUs (Intel Xeon).", "Our DFT code, r²SCAN+SOC single point with density of states (10 atoms, 72 k-points, 576-point k-mesh for the density of states): 33 s on 16 vCPUs (AMD EPYC).", "Together these used 25 vCPU-minutes."]}}